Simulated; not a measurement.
{"formula": "MgZn4S5", "space_group": "P3m1", "property": "band gap", "method": {"name": "HSE06, without phonons or spin–orbit coupling, but for the values that name the coupling", "program": "dft", "known_error": "In our tests on 150 semiconductors to which it gave 1 to 4 eV, HSE06 missed the measured gap by 0.3 eV on average, and was up to about 1 eV too narrow in ionic ones."}, "values": {"band_gap_eV": 3.45, "gap_type": "direct", "valence_top_at": "Γ", "conduction_bottom_at": "Γ", "least_direct_gap_eV": 3.45, "band_gap_with_spin_orbit_eV": 3.43}, "structure": {"cell": {"a": 3.844, "c": 31.549}, "sites": [["Mg", "1a", 0, 0, 0], ["Mg", "1a", 0, 0, 0.2048], ["Zn", "1a", 0, 0, 0.4055], ["Zn", "1a", 0, 0, 0.6023], ["Zn", "1a", 0, 0, 0.7991], ["Zn", "1b", "1/3", "2/3", 0.1022], ["Zn", "1b", "1/3", "2/3", 0.3071], ["Zn", "1b", "1/3", "2/3", 0.5039], ["Zn", "1b", "1/3", "2/3", 0.7007], ["Zn", "1b", "1/3", "2/3", 0.8974], ["S", "1a", 0, 0, 0.1269], ["S", "1a", 0, 0, 0.3313], ["S", "1a", 0, 0, 0.5281], ["S", "1a", 0, 0, 0.725], ["S", "1a", 0, 0, 0.9221], ["S", "1b", "1/3", "2/3", 0.0283], ["S", "1b", "1/3", "2/3", 0.2331], ["S", "1b", "1/3", "2/3", 0.4297], ["S", "1b", "1/3", "2/3", 0.6266], ["S", "1b", "1/3", "2/3", 0.8233]], "relaxed_in": "r²SCAN", "starting_structure": "a calculated one from the Alexandria database"}, "ground_state": {"method": "r²SCAN", "program": "dft", "energy_above_hull_meV_per_atom": 18, "band_gap_eV": 2.81, "magnetic_order": "none"}, "notes_on_the_results": {"notes": ["The gap with spin–orbit coupling is HSE06's, less the 0.02 eV that the coupling takes from the gap in r²SCAN on this structure."]}, "run_times": {"this_property": ["HSE06 single point (20 atoms, 36 k-points): 25 s on 16 vCPUs (AMD EPYC).", "r²SCAN+SOC single point with band energies (20 atoms, 36 k-points, with a search for the band edges over many further k-points): 55 s on 16 vCPUs (AMD EPYC).", "Together these used 21 vCPU-minutes.", "Of these, the runs added for a study of the band edges with spin–orbit coupling (methods run: r²SCAN+SOC) used 15 vCPU-minutes.", "A calculation may also rest on runs that weren't added for it."]}}